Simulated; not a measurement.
{"subject": "Diffusion of O along the coincidence interface of Cu(111) with Ta-terminated rock-salt TaN(111)", "series": ["Solutes and the host's own atoms diffusing along the coincidence interface of Cu(111) with Ta-terminated rock-salt TaN(111), in which the moving element changes", "Diffusion of O along interfaces of Cu (fcc), in which the liner or cap changes"], "method": "Plane-wave PAW r²SCAN, at a cutoff of 540 eV, with no spin–orbit coupling, zero-point energy, tunnelling or entropy. The periodic cell has 154 sites and one defect, 9.1 Å from its images. Its size is fixed, as are the atoms at its second interface, 14.6 Å away through the Cu and 10.2 Å on the other side. The perfect crystal's cell has 108 sites, and meshes that are about as dense. A learned potential proposed the defect's forms and the hops between them, some of several atoms at once, from 4.5 Å into the Cu, where heights are negative, to 1.0 Å beyond the interface. The guest wasn't tried on the sites of the TaN or inside that, where it may lie lower. An optimiser of ours then relaxed on r²SCAN's forces the forms that might be lowest, and the forms and saddles of the lowest routes, aiming at 0.03 eV/Å, on 6 k-points and with a Gaussian smearing of 0.25 eV. Those runs had no spin. Hops in which atoms pass from site to site in a ring round the cell were left out. Each relaxed hop was traced from end to end, in steps that move no atom by more than about 1 Å, so a short one may have no points but its ends and its top. No frequencies were calculated. Each energy is a single point on 33 k-points, with a search for lower electronic states, extrapolated from a smearing of 0.15 eV. There the program solves a few k-points and interpolates to the rest, and the search's trials take a coarser mesh. The other methods are such single points on r²SCAN's deciding structures, on 33 k-points, scaled to their own volume of Cu: PBEsol (510 eV, lengths × 0.9964) and RPBE (510 eV, lengths × 1.0269). Lengths, charges and moments are r²SCAN's. A route is a chain of hops that carries O on without end, at least partly along the named direction, and its migration barrier is its highest point over that defect's lowest form. Each activation energy counts from the lowest state in its own cell, so where the interface binds the mover it can have a higher one than the crystal and still carry more. An activation energy adds the cost of forming that defect from the lowest state of O in the same cell, with the host's atoms taken from or given to the perfect crystal. O was made to travel only as an interstitial.", "known_errors": "In random cases without a gap, a second search, twice as hard and on another potential, changed the easiest direction's value by 0.03 eV on average (2% of the mean value), and by over 0.1 eV in 4 of 32, and the other direction's by 0.02 eV on average (1% of the mean value), and by over 0.1 eV in 3 of 32. In tests, mostly of metals' grain boundaries, a new search in a cell of about twice the area changed the easiest direction's value by 0.15 eV on average (8% of the mean value), and by over 0.1 eV in 7 of 12, and the other direction's by 0.13 eV on average (6% of the mean value), and by over 0.1 eV in 3 of 11. One ordered boundary or interface at 0 K isn't a real one, which is more disordered and has many routes.", "lab_check": "This sort missed its lab check, of activation energies along wires' interfaces. Differences between liners or caps were off by 0.39 eV, or 128% of their measured size. Real liners and caps are often amorphous, and ours are crystals.", "clean_interface": {"method": "r²SCAN", "surface_cells_of_wire_and_partner": [13, 9], "angle_between_their_shortest_lattice_vectors_deg": 13.9, "wire_strain_percent": 0, "partner_principal_strains_percent": [-2.3, -2.3], "wire_thickness_A": 14.6, "partner_thickness_A": 10.1, "wire_atoms_in_a_full_layer": 13, "wire_atoms_added_at_the_interface": 0, "wires_outer_layers": [{"atoms": 13, "spacing_from_the_partners_first_layer_A": 2.23}], "pairs_across_the_interface": {"Cu-N": {"shortest_A": 3.46}, "Cu-Ta": {"shortest_A": 2.46, "within_3.62_A": {"pairs_per_nm2": 52.8, "mean_A": 2.85}}}, "work_of_separation_J_m2": 4.08, "work_of_parting_one_layer_within_the_wire_J_m2": 2.9, "partner": "Every layer of it has distorted, by 0.15 to 0.3 Å.", "found_by": "learned potentials' searches over translations and the number of the wire's atoms, with the lowest forms relaxed in r²SCAN. The orientation and termination were chosen, and the interface was kept sharp."}, "in_the_perfect_crystal": [{"defect": "O on a site", "searched": {"PET-MAD": {"starts": 5, "forms": 1}, "r²SCAN": {"forms": 1}}, "forms": [{"form": "A", "O": {"neighbours_A": {"Cu": [2.0, 2.0, 2.0, 2.0]}, "next_atom_beyond_those_A": 2.66, "Voronoi_volume_A3": 10.8, "from_the_nearest_Cu_site_A": 0.98, "Bader_charge_e": -1.06}, "over_the_lowest_form_eV": {"r²SCAN": 0.0}}], "lowest_form_over_the_lowest_state_of_O_here_eV": {"r²SCAN": 0.28, "PBEsol": 0.25, "RPBE": 0.21}}, {"defect": "O as an interstitial", "searched": {"PET-MAD": {"starts": 23, "forms": 2, "paths": 8}, "r²SCAN": {"forms": 2, "paths": 1}}, "forms": [{"form": "A", "O": {"neighbours_A": {"Cu": [1.96, 1.96, 1.96, 1.97, 1.97, 1.97]}, "next_atom_beyond_those_A": 3.13, "Voronoi_volume_A3": 7.6, "Bader_charge_e": -1.17}, "over_the_lowest_form_eV": {"r²SCAN": 0.0}}, {"form": "B", "O": {"neighbours_A": {"Cu": [1.85, 1.85, 1.85, 1.85]}, "next_atom_beyond_those_A": 2.99, "Voronoi_volume_A3": 9.1, "Bader_charge_e": -1.09}, "over_the_lowest_form_eV": {"r²SCAN": 0.46}}], "lowest_form_over_the_lowest_state_of_O_here_eV": {"r²SCAN": 0.0, "PBEsol": 0.0, "RPBE": 0.0}, "main_hops": [{"hop": 1, "between_forms": ["A", "B"], "atoms_that_move_A": [["O", 1.54]], "O_at_the_top": {"neighbours_A": {"Cu": [1.84, 1.84, 1.85, 2.1]}, "next_atom_beyond_those_A": 2.49, "Voronoi_volume_A3": 8.6, "Bader_charge_e": -1.1}, "top_over_its_two_ends_eV": {"r²SCAN": [0.59, 0.14]}, "top_over_the_lowest_form_eV": {"r²SCAN": 0.59}}], "lowest_route_in_any_direction": {"hops_in_a_repeat": 2, "repeat_A": 2.53, "highest_hop": 1, "migration_barrier_eV": {"r²SCAN": 0.59, "PBEsol": 0.57, "RPBE": 0.47}}}], "at_the_interface": [{"defect": "O on a site", "searched": {"PET-MAD": {"starts": 42, "forms": 26}, "r²SCAN": {"forms": 1}}, "forms": [{"form": "A", "O": {"height_A": -0.11, "neighbours_A": {"Ta": [2.04, 2.08, 2.09], "Cu": [2.07, 2.24], "N": [2.52]}, "next_atom_beyond_those_A": 2.91, "Voronoi_volume_A3": 11.2, "from_the_nearest_Cu_site_A": 1.27, "Bader_charge_e": -1.26}, "over_the_lowest_form_eV": {"r²SCAN": 0.0}}], "lowest_form_over_the_lowest_state_of_O_here_eV": {"r²SCAN": 0.26, "PBEsol": 0.27, "RPBE": 0.45}}, {"defect": "O as an interstitial", "searched": {"PET-MAD": {"starts": 215, "forms": 75, "paths": 252}, "r²SCAN": {"forms": 14, "paths": 11, "further_tops_looked_at": 21}}, "forms": [{"form": "A", "O": {"height_A": 0.28, "neighbours_A": {"Ta": [2.05, 2.08, 2.08], "Cu": [2.05]}, "next_atom_beyond_those_A": 2.35, "Voronoi_volume_A3": 10.1, "Bader_charge_e": -1.29}, "over_the_lowest_form_eV": {"r²SCAN": 0.0}}, {"form": "B", "O": {"height_A": 0.29, "neighbours_A": {"Cu": [2.05], "Ta": [2.06, 2.07, 2.07]}, "next_atom_beyond_those_A": 2.42, "Voronoi_volume_A3": 10.1, "Bader_charge_e": -1.29}, "over_the_lowest_form_eV": {"r²SCAN": 0.05}}, {"form": "C", "O": {"height_A": 0.3, "neighbours_A": {"Ta": [2.05, 2.06, 2.07], "Cu": [2.06, 2.39, 2.47], "N": [2.62, 2.63, 2.65]}, "next_atom_beyond_those_A": 3.08, "Voronoi_volume_A3": 10.1, "Bader_charge_e": -1.3}, "over_the_lowest_form_eV": {"r²SCAN": 0.26}}, {"form": "D", "O": {"height_A": 0.19, "neighbours_A": {"Ta": [2.04, 2.04, 2.06], "Cu": [2.05, 2.06, 2.41], "N": [2.54]}, "next_atom_beyond_those_A": 3.05, "Voronoi_volume_A3": 9.3, "Bader_charge_e": -1.3}, "over_the_lowest_form_eV": {"r²SCAN": 0.6}}, {"form": "E", "O": {"height_A": 0.48, "neighbours_A": {"Cu": [1.92], "Ta": [1.99, 2.01, 2.02]}, "next_atom_beyond_those_A": 2.51, "Voronoi_volume_A3": 10.1, "Bader_charge_e": -1.31}, "over_the_lowest_form_eV": {"r²SCAN": 0.69}}, {"form": "F", "O": {"height_A": 0.16, "neighbours_A": {"Cu": [2.04, 2.05, 2.39], "Ta": [2.04, 2.04, 2.05], "N": [2.53]}, "next_atom_beyond_those_A": 3.05, "Voronoi_volume_A3": 9.1, "Bader_charge_e": -1.31}, "over_the_lowest_form_eV": {"r²SCAN": 0.91}}], "lowest_form_over_the_lowest_state_of_O_here_eV": {"r²SCAN": 0.0, "PBEsol": 0.0, "RPBE": 0.0}, "main_hops": [{"hop": 1, "between_forms": ["D", "C"], "atoms_that_move_A": [["O", 1.99]], "O_at_the_top": {"height_A": 0.17, "neighbours_A": {"Cu": [1.94], "Ta": [1.97, 1.97]}, "next_atom_beyond_those_A": 2.39, "Voronoi_volume_A3": 10.5, "Bader_charge_e": -1.26}, "top_over_its_two_ends_eV": {"r²SCAN": [0.72, 1.06]}, "top_over_the_lowest_form_eV": {"r²SCAN": 1.32}}, {"hop": 2, "between_forms": ["F", "B"], "atoms_that_move_A": [["O", 2.01]], "O_at_the_top": {"height_A": 0.12, "neighbours_A": {"Cu": [1.93], "Ta": [1.98, 1.99]}, "next_atom_beyond_those_A": 2.39, "Voronoi_volume_A3": 10.4, "Bader_charge_e": -1.26}, "top_over_its_two_ends_eV": {"r²SCAN": [0.46, 1.32]}, "top_over_the_lowest_form_eV": {"r²SCAN": 1.37}}, {"hop": 3, "between_forms": ["E", "D"], "atoms_that_move_A": [["O", 1.68]], "O_at_the_top": {"height_A": 0.37, "neighbours_A": {"Cu": [1.92], "Ta": [1.92, 1.94]}, "next_atom_beyond_those_A": 2.54, "Voronoi_volume_A3": 10.7, "Bader_charge_e": -1.28}, "top_over_its_two_ends_eV": {"r²SCAN": [0.89, 0.99]}, "top_over_the_lowest_form_eV": {"r²SCAN": 1.59}}, {"hop": 4, "between_forms": ["E", "F"], "atoms_that_move_A": [["O", 1.64]], "O_at_the_top": {"height_A": 0.02, "neighbours_A": {"Cu": [1.95, 2.01], "Ta": [2.0, 2.02]}, "next_atom_beyond_those_A": 2.33, "Voronoi_volume_A3": 9.6, "Bader_charge_e": -1.28}, "top_over_its_two_ends_eV": {"r²SCAN": [1.02, 0.81]}, "top_over_the_lowest_form_eV": {"r²SCAN": 1.71}}], "lowest_route_along_[-101]": {"hops_in_a_repeat": 6, "repeat_A": {"[-101]": 8.85, "[1-21]": 2.19}, "highest_hop": 4, "migration_barrier_eV": {"r²SCAN": 1.71, "PBEsol": 1.63, "RPBE": 1.63}}, "lowest_route_along_[1-21]": {"hops_in_a_repeat": 6, "repeat_A": {"[-101]": 8.85, "[1-21]": 2.19}, "highest_hop": 4, "migration_barrier_eV": {"r²SCAN": 1.71, "PBEsol": 1.63, "RPBE": 1.63}}}], "result": {"in the perfect crystal": {"carried_in_r²SCAN_by": "O as an interstitial", "activation_energy_eV": {"r²SCAN": 0.59, "PBEsol": 0.57, "RPBE": 0.47}}, "along [-101]": {"carried_in_r²SCAN_by": "O as an interstitial", "activation_energy_eV": {"r²SCAN": 1.71, "PBEsol": 1.63, "RPBE": 1.63}}, "along [1-21]": {"carried_in_r²SCAN_by": "O as an interstitial", "activation_energy_eV": {"r²SCAN": 1.71, "PBEsol": 1.63, "RPBE": 1.63}}, "segregation_energy_eV_negative_if_bound": {"r²SCAN": -2.95, "PBEsol": -2.92, "RPBE": -2.88}, "easiest_top_over_the_lowest_state_in_the_perfect_crystal_eV": {"r²SCAN": -1.23, "PBEsol": -1.29, "RPBE": -1.25}, "easiest_direction_less_the_perfect_crystal_eV": {"r²SCAN": 1.12, "PBEsol": 1.06, "RPBE": 1.16}, "agreement": "The methods agree on the sign. In r²SCAN, PBEsol and RPBE the activation energy is higher along the interface. They span 0.10 eV, or 9% of the largest.", "with_the_segregation_energy_counted": {"about": "That difference plus the segregation energy is the change in the activation energy of the flux of O, while it's dilute and in equilibrium with the perfect crystal. A strongly bound one soon fills its sites, and then gains less.", "easiest_direction_less_the_perfect_crystal_eV": {"r²SCAN": -1.83, "PBEsol": -1.86, "RPBE": -1.72}, "agreement": "The methods agree on the sign. In r²SCAN, PBEsol and RPBE that flux has a lower activation energy along the interface. They span 0.14 eV, or 8% of the largest."}, "log10_rates": {"about": "The common logarithm of (kT/h) exp(−E/kT), per second, with that activation energy as E. The prefactor is assumed, and entropies and correlation are left out, so it may be off by a few powers of ten.", "at_100_C": {"easiest direction": {"r²SCAN": -10.2, "PBEsol": -9.1, "RPBE": -9.1, "spread": 1.1}, "perfect crystal": {"r²SCAN": 4.9, "PBEsol": 5.2, "RPBE": 6.5, "spread": 1.6}}, "at_400_C": {"easiest direction": {"r²SCAN": 0.3, "PBEsol": 0.9, "RPBE": 0.9, "spread": 0.6}, "perfect crystal": {"r²SCAN": 8.7, "PBEsol": 8.9, "RPBE": 9.6, "spread": 0.9}}}}, "structures": {"of": "O as an interstitial, at the interface, relaxed in r²SCAN", "cell_A": [[8.849, 2.1896, 0.0], [-6.3207, 6.5687, 0.0], [-0.1344, -0.0832, 24.7872]], "interface_at_z_A": 12.39, "symbols": "Cu Cu Cu Cu Cu Cu Cu Cu Cu Cu Cu Cu Cu N N N N N N N N N Ta Ta Ta Ta Ta Ta Ta Ta Ta Cu Cu Cu Cu Cu Cu Cu Cu Cu Cu Cu Cu Cu Cu Cu Cu Cu Cu Cu Cu Cu Cu Cu Cu Cu Cu Cu Cu Cu Cu Cu Cu Cu Cu Cu Cu Cu Cu Cu Cu Cu Cu Cu Cu Cu Cu Cu Cu Cu Cu Cu Cu Cu Cu Cu Cu Cu Cu Cu Cu Cu Cu Cu Cu Cu Cu Cu Cu Cu Cu Cu Cu Cu Cu Cu Cu Cu Ta Ta Ta Ta Ta Ta Ta Ta Ta N N N N N N N N N Ta Ta Ta Ta Ta Ta Ta Ta Ta N N N N N N N N N Ta Ta Ta Ta Ta Ta Ta Ta Ta Cu O", "lowest_form_A": [[4.38, 4.78, 23.57], [2.89, 6.74, 23.49], [7.64, 2.16, 23.6], [-2.06, 2.26, 23.97], [-2.96, 4.54, 23.6], [-4.52, 6.47, 23.51], [0.35, 1.83, 23.63], [-0.54, 4.13, 23.61], [-1.99, 6.76, 23.5], [2.82, 2.22, 23.49], [1.88, 4.42, 23.47], [0.39, 6.46, 23.47], [5.23, 2.51, 23.59], [-0.88, 3.37, 20.16], [1.24, 1.23, 20.11], [2.07, 4.06, 20.03], [-2.95, 5.53, 20.11], [4.24, 1.92, 20.13], [5.17, 4.88, 20.0], [-0.07, 6.26, 20.04], [7.22, 2.77, 20.0], [3.07, 7.16, 19.97], [-2.13, 2.14, 21.49], [-6.3, 6.53, 21.37], [0.86, 2.97, 21.39], [-4.25, 4.32, 21.37], [2.96, 0.72, 21.28], [3.8, 3.66, 21.33], [-1.24, 5.13, 21.38], [5.99, 1.46, 21.35], [1.73, 5.86, 21.24], [5.64, 3.78, 1.02], [4.44, 6.05, 0.88], [3.1, 8.17, 0.81], [-0.65, 1.52, 1.02], [-1.86, 3.8, 1.03], [-3.15, 5.98, 0.89], [1.91, 1.53, 0.88], [0.71, 3.68, 0.88], [-0.65, 5.9, 0.81], [4.38, 1.57, 0.88], [3.2, 3.77, 0.79], [1.88, 5.94, 0.79], [0.52, 8.1, 0.89], [6.95, 2.99, 2.99], [5.68, 5.23, 3.0], [-4.42, 5.23, 2.95], [0.67, 0.81, 2.97], [-0.6, 3.01, 2.99], [-1.89, 5.23, 3.0], [3.18, 0.82, 2.98], [1.94, 3.0, 2.94], [0.64, 5.2, 2.89], [-0.64, 7.37, 2.95], [4.41, 3.0, 2.98], [3.17, 5.2, 2.88], [1.9, 7.38, 2.89], [-3.14, 4.47, 5.05], [-4.38, 6.65, 5.05], [0.68, 2.26, 5.01], [-0.59, 4.47, 5.01], [-1.87, 6.65, 5.07], [3.19, 2.26, 5.05], [1.93, 4.46, 4.97], [0.66, 6.63, 4.97], [5.71, 2.25, 5.01], [4.44, 4.47, 5.0], [3.18, 6.64, 4.97], [8.26, 2.25, 4.99], [-1.86, 2.27, 5.01], [-1.84, 3.73, 7.06], [-3.11, 5.9, 7.16], [1.96, 1.53, 7.12], [0.71, 3.72, 7.04], [-0.57, 5.9, 7.1], [4.48, 1.52, 7.14], [3.19, 3.73, 7.08], [1.94, 5.88, 7.05], [0.68, 8.05, 7.01], [5.71, 3.72, 7.02], [4.44, 5.91, 7.08], [-5.63, 5.88, 7.07], [-0.57, 1.51, 7.01], [-0.48, 2.97, 9.0], [-1.76, 5.18, 9.2], [3.22, 0.79, 9.25], [1.96, 2.98, 9.2], [0.73, 5.14, 9.19], [-0.55, 7.35, 9.18], [4.43, 3.04, 9.11], [3.22, 5.17, 9.21], [1.96, 7.27, 9.09], [6.97, 2.93, 8.96], [5.74, 5.2, 9.04], [-4.34, 5.12, 9.24], [0.7, 0.72, 9.1], [-1.75, 2.23, 10.82], [-1.82, 6.71, 11.36], [3.2, 2.3, 11.35], [2.08, 4.43, 11.39], [0.58, 6.52, 11.34], [5.59, 2.37, 11.08], [4.64, 4.66, 11.29], [3.14, 6.65, 11.37], [8.16, 2.12, 10.95], [-0.35, 4.2, 11.28], [-2.78, 4.44, 11.29], [-4.33, 6.48, 11.34], [3.08, 0.88, 13.57], [-1.15, 5.27, 13.54], [5.91, 1.46, 13.54], [1.0, 3.08, 13.55], [1.79, 5.96, 13.66], [0.29, 0.2, 13.41], [3.88, 3.74, 13.58], [-4.09, 4.57, 13.51], [-1.97, 2.52, 13.34], [-1.65, 6.87, 14.98], [0.41, 4.67, 14.94], [1.44, 7.8, 14.66], [2.6, 2.49, 14.96], [3.63, 5.53, 14.78], [-4.54, 6.2, 14.86], [5.69, 3.35, 14.64], [-2.42, 3.99, 14.82], [-0.34, 1.84, 14.78], [-2.95, 5.59, 16.2], [-0.87, 3.38, 16.25], [0.21, 6.52, 16.06], [1.22, 1.22, 16.23], [2.26, 4.33, 15.99], [2.96, 7.14, 16.15], [4.46, 2.17, 16.15], [5.21, 4.88, 16.16], [7.23, 2.76, 16.09], [-1.12, 5.28, 17.29], [1.02, 3.07, 17.29], [1.72, 5.85, 17.52], [3.1, 0.88, 17.21], [3.74, 3.77, 17.46], [-4.25, 4.34, 17.55], [-0.32, 8.0, 17.52], [-2.11, 2.13, 17.65], [-0.04, -0.03, 17.61], [-2.38, 4.0, 18.7], [-0.29, 1.83, 18.71], [0.34, 4.54, 18.72], [-4.47, 6.21, 18.66], [2.54, 2.35, 18.71], [3.38, 5.33, 18.89], [-1.78, 6.8, 18.72], [5.39, 3.11, 18.73], [1.25, 7.53, 18.9], [0.74, 2.01, 11.2], [7.27, 2.78, 12.68]], "top_of_the_easiest_route_A": [[4.38, 4.78, 23.57], [2.89, 6.74, 23.49], [7.64, 2.16, 23.6], [-2.06, 2.26, 23.97], [-2.96, 4.54, 23.6], [-4.52, 6.47, 23.51], [0.35, 1.83, 23.63], [-0.54, 4.13, 23.61], [-1.99, 6.76, 23.5], [2.82, 2.22, 23.49], [1.88, 4.42, 23.47], [0.39, 6.46, 23.47], [5.23, 2.51, 23.59], [-0.88, 3.37, 20.16], [1.24, 1.23, 20.11], [2.07, 4.06, 20.03], [-2.95, 5.53, 20.11], [4.24, 1.92, 20.13], [5.17, 4.88, 20.0], [-0.07, 6.26, 20.04], [7.22, 2.77, 20.0], [3.07, 7.16, 19.97], [-2.13, 2.14, 21.49], [-6.3, 6.53, 21.37], [0.86, 2.97, 21.39], [-4.25, 4.32, 21.37], [2.96, 0.72, 21.28], [3.8, 3.66, 21.33], [-1.24, 5.13, 21.38], [5.99, 1.46, 21.35], [1.73, 5.86, 21.24], [5.56, 3.78, 1.0], [4.36, 6.05, 0.87], [3.04, 8.17, 0.81], [-0.71, 1.52, 1.03], [-1.94, 3.8, 1.03], [-3.22, 5.98, 0.88], [1.84, 1.54, 0.88], [0.64, 3.68, 0.9], [-0.72, 5.9, 0.8], [4.3, 1.58, 0.86], [3.12, 3.78, 0.8], [1.81, 5.95, 0.79], [0.44, 8.1, 0.87], [6.83, 3.0, 2.99], [5.56, 5.23, 2.98], [-4.54, 5.23, 2.93], [0.55, 0.82, 2.98], [-0.72, 3.02, 3.0], [-2.01, 5.24, 2.98], [3.05, 0.83, 2.97], [1.81, 3.01, 2.95], [0.52, 5.21, 2.88], [-0.77, 7.38, 2.93], [4.29, 3.0, 2.96], [3.04, 5.21, 2.88], [1.78, 7.4, 2.88], [-3.31, 4.48, 5.01], [-4.56, 6.65, 5.04], [0.51, 2.27, 5.03], [-0.76, 4.48, 5.0], [-2.05, 6.66, 5.04], [3.02, 2.27, 5.04], [1.76, 4.47, 4.96], [0.49, 6.65, 4.96], [5.54, 2.26, 5.01], [4.27, 4.47, 4.98], [3.01, 6.66, 4.96], [8.08, 2.26, 5.0], [-2.03, 2.27, 5.0], [-2.05, 3.74, 7.02], [-3.34, 5.91, 7.12], [1.73, 1.52, 7.12], [0.48, 3.74, 7.04], [-0.8, 5.94, 7.06], [4.26, 1.54, 7.12], [2.98, 3.73, 7.06], [1.72, 5.92, 7.03], [0.46, 8.07, 7.03], [5.5, 3.72, 7.01], [4.22, 5.93, 7.01], [-5.86, 5.89, 7.09], [-0.79, 1.51, 7.04], [-0.79, 2.96, 9.02], [-2.03, 5.2, 9.12], [2.98, 0.79, 9.21], [1.67, 2.94, 9.13], [0.42, 5.19, 9.1], [-0.82, 7.4, 9.22], [4.18, 3.04, 9.13], [2.92, 5.21, 9.1], [1.67, 7.34, 9.17], [6.72, 2.94, 9.0], [5.48, 5.23, 8.96], [-4.61, 5.16, 9.18], [0.42, 0.72, 9.19], [-2.16, 2.22, 10.84], [-2.0, 6.68, 11.33], [2.81, 2.26, 11.3], [1.56, 4.36, 11.06], [0.39, 6.55, 11.35], [5.23, 2.44, 11.27], [4.34, 4.73, 11.05], [2.93, 6.9, 11.29], [7.67, 2.22, 11.27], [-0.77, 4.24, 11.2], [-3.13, 4.5, 11.17], [-4.5, 6.58, 11.32], [3.11, 0.9, 13.55], [-1.12, 5.28, 13.52], [6.0, 1.52, 13.53], [1.0, 3.06, 13.53], [1.78, 5.98, 13.69], [0.22, 0.19, 13.44], [3.96, 3.65, 13.57], [-4.08, 4.58, 13.51], [-1.91, 2.37, 13.31], [-1.61, 6.89, 14.96], [0.38, 4.64, 14.94], [1.45, 7.8, 14.7], [2.63, 2.5, 14.96], [3.69, 5.51, 14.81], [-4.5, 6.21, 14.81], [5.72, 3.34, 14.68], [-2.39, 3.97, 14.75], [-0.31, 1.84, 14.76], [-2.93, 5.56, 16.18], [-0.87, 3.37, 16.2], [0.23, 6.51, 16.05], [1.25, 1.2, 16.2], [2.24, 4.36, 15.96], [3.02, 7.18, 16.16], [4.47, 2.17, 16.18], [5.26, 4.94, 16.17], [7.26, 2.79, 16.15], [-1.1, 5.27, 17.28], [1.03, 3.06, 17.25], [1.74, 5.87, 17.52], [3.12, 0.86, 17.2], [3.76, 3.8, 17.43], [-4.24, 4.35, 17.57], [-0.29, 7.98, 17.51], [-2.09, 2.14, 17.69], [-0.02, -0.01, 17.64], [-2.38, 4.01, 18.7], [-0.26, 1.86, 18.72], [0.36, 4.53, 18.71], [-4.46, 6.23, 18.67], [2.55, 2.37, 18.7], [3.38, 5.32, 18.88], [-1.76, 6.8, 18.72], [5.4, 3.1, 18.71], [1.26, 7.53, 18.92], [0.29, 2.02, 11.27], [2.87, 4.86, 12.41]]}, "run_times": ["search for forms and paths on the learned potential PET-MAD, 18 runs (108 to 155 atoms): 2 to 3,473 s each on 8 vCPUs (AMD EPYC, Intel Xeon).", "search for forms and paths on the learned potential PET-MAD (155 atoms): 4,543 s on 16 vCPUs (Intel Xeon).", "force constants on the learned potential PET-MAD, from which DFT's optimiser starts, 11 runs (154 to 155 atoms): 44 to 202 s each on 8 vCPUs (AMD EPYC, Intel Xeon).", "r²SCAN relaxations of forms, paths and saddles in the DFT code, 15 runs (154 to 155 atoms): 24 to 386 s each on one H100.", "r²SCAN single point, with a search for lower electronic states, in the DFT code, 16 runs (108 to 155 atoms): 37 to 75 s each on one H100.", "PBEsol stresses of the perfect crystal, for its lattice, in the DFT code (1 atoms): 4 s on 16 vCPUs (AMD EPYC).", "PBEsol single point, with a search for lower electronic states, in the DFT code, 8 runs (108 to 155 atoms): 23 to 39 s each on one H100.", "RPBE stresses of the perfect crystal, for its lattice, in the DFT code (1 atoms): 5 s on 16 vCPUs (AMD EPYC).", "RPBE single point, with a search for lower electronic states, in the DFT code, 8 runs (108 to 155 atoms): 26 to 50 s each on one H100.", "r²SCAN relaxations of forms, paths and saddles in the DFT code, 4 runs (108 to 109 atoms): 211 to 590 s each on 8 vCPUs (AMD EPYC, Intel Xeon).", "r²SCAN single point, with a search for lower electronic states, in the DFT code (108 atoms): 441 s on 16 vCPUs (AMD EPYC).", "PBEsol single point, with a search for lower electronic states, in the DFT code (108 atoms): 281 s on 16 vCPUs (AMD EPYC).", "RPBE single point, with a search for lower electronic states, in the DFT code (108 atoms): 298 s on 16 vCPUs (AMD EPYC)."]}